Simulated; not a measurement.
{"formula": "Ti2AlC", "space_group": "P6_3/mmc", "property": "the elastic constants, and the bulk, shear and Young's moduli", "method": {"name": "small strains, starting from the crystal as relaxed in r²SCAN+D4", "program": "our DFT code", "run_in": "r²SCAN+D4", "as_run": ["Our DFT code strained the relaxed crystal, in r²SCAN+D4."], "in_general": "The cell is strained slightly along each independent direction, its atoms are relaxed, and the elastic constants are read from the stresses, in the ground state's own method and magnetic order. The moduli are Hill's means for a dense polycrystal at 0 K. They say how a perfect crystal gives at first, and nothing of when it yields or breaks. Our DFT code, VASP or ABINIT gives the forces and stresses, and our own scripts fit the constants to them. Outside our DFT code they also relax the atoms, and they correct VASP's stress for its cutoff."}, "notes": ["Our DFT code strained the relaxed crystal, in r²SCAN+D4."], "values": {"bulk_modulus_in_GPa": 149, "shear_modulus_in_GPa": 125, "Young's_modulus_in_GPa": 294}, "structure": {"cell": {"a": 3.048, "c": 13.68}, "sites": [["Ti", "4f", "1/3", "2/3", 0.5836], ["Al", "2c", "1/3", "2/3", 0.25], ["C", "2a", 0, 0, 0]], "relaxed_in": "r²SCAN+D4", "starting_structure": "a calculated one from the Materials Project"}, "notes_on_the_results": {"notes": ["Elastic constants in GPa (atoms relaxed under strains of about 2%, x along a and y in the plane of a and b): C₁₁ = 330, C₁₂ = 66.9, C₁₃ = 63.5, C₃₃ = 298, C₄₄ = 121.", "A polycrystal, by Hill's mean: bulk modulus 149 GPa, shear modulus 125 GPa, Young's modulus 294 GPa, Poisson's ratio 0.17.", "A scan of these strained cells with the program dftd4 found no sharp step in D4."]}, "run_times": {"this_calculation": ["Our DFT code, r²SCAN+D4 relaxation in a fixed cell for the elastic constants, 5 runs (8 atoms, 2,420 k-points): from 10 s (3 steps) to 65 s (4 steps) on 16 vCPUs, summing to 2.6 min.", "dftd4, D4 dispersion coefficients under strain (8 atoms): 1 s on 4 vCPUs (AMD EPYC).", "Together these used 42 vCPU-minutes."]}}